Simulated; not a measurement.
{"formula": "Cu7O4(TeO4)2(SO4)2", "space_group": "P-1", "property": "magnetic ground state among collinear orders", "method": {"name": "r²SCAN", "program": "dft", "known_error": "On oxides and halides that come out as metals without a U in our tests, it told rightly whether a magnet has a net moment or is an antiferromagnet in 25 of 44, and gave moments to 32 of 38 that have no magnetic order. Its competing phases and elements may have used any of our builds. Put on one zero, their energies agreed within 0.13 meV per atom in nine of ten, but about one magnetic run in fifty ended in another state."}, "notes": ["The moments are spins alone, and a site's is that within a sphere whose radius is about 0.4 of its atom's shortest bond.", "A label such as Cu1 counts that element's sites, in the structure's order.", "The values with spin–orbit coupling rest on a further run, with no atom moved and the spins started along c. All the others leave it out.", "The polarisation is averaged over about 0.1 eV.", "Without a U, r²SCAN can turn an insulating oxide or halide with moments into a metal.", "r²SCAN can give a metal moments that are too large, or that the real one lacks, and can choose the wrong order."], "caution": "Some of these results are doubtful; see the notes after them.", "structure": {"cell": {"a": 6.985, "b": 7.512, "c": 7.712, "alpha": 79.11, "beta": 77.74, "gamma": 86.49}, "sites": [["Cu", "1a", 0, 0, 0], ["Cu", "1e", 0.5, 0.5, 0], ["Cu", "1f", 0.5, 0, 0.5], ["Cu", "2i", 0.123, 0.681, 0.1932], ["Cu", "2i", 0.2539, 0.0336, 0.2624], ["Te", "2i", 0.3736, 0.3099, 0.7546], ["S", "2i", 0.0962, 0.7042, 0.6614], ["O", "2i", 0.0053, 0.1347, 0.2617], ["O", "2i", 0.0179, 0.5363, 0.7863], ["O", "2i", 0.0667, 0.7114, 0.4802], ["O", "2i", 0.117, 0.1846, 0.8262], ["O", "2i", 0.2217, 0.913, 0.0853], ["O", "2i", 0.2957, 0.1324, 0.443], ["O", "2i", 0.3018, 0.7159, 0.6719], ["O", "2i", 0.3352, 0.3198, 0.0034], ["O", "2i", 0.3693, 0.5719, 0.2099], ["O", "2i", 0.5005, 0.074, 0.722]], "relaxed_in": "r²SCAN", "starting_structure": "a calculated one from the Materials Project"}, "values": {"magnetic_order": "ferromagnetic", "kind_of_order_is_decided_in_this_method": true, "net_moment_μB_per_formula_unit": 1.0, "magnetisation_T": 0.03, "site_moments_μB": {"Cu1": 0.05, "Cu3": -0.04, "Cu4": 0.44, "O5": 0.06, "O6": -0.1, "O9": 0.04}, "spin_polarisation_at_fermi_level_percent": 100, "whole_band_gap_of_the_insulating_spin_eV": 0.75, "with_spin_orbit": {"sizes_of_spin_moments_μB": {"Cu": {"from": 0.0, "to": 0.44}}, "net_spin_moment_μB_per_formula_unit": 1.0}, "without_it_on_the_same_k_points": {"sizes_of_spin_moments_μB": {"Cu": {"from": 0.0, "to": 0.44}}, "net_spin_moment_μB_per_formula_unit": 1.0}, "list_of_orders": [{"order": "parallel spins", "energy_meV_per_magnetic_atom": 0}, {"order": "spins opposed in half of the Cu4–Cu4 pairs at 5.00 Å, none at 5.53 Å, none at 6.22 Å and none at 6.99 Å", "energy_meV_per_magnetic_atom": 6.5}, {"order": "spins opposed in half of the Cu4–Cu4 pairs at 5.00 Å, none at 5.53 Å, none at 6.22 Å and all at 6.99 Å", "energy_meV_per_magnetic_atom": 7.2}, {"order": "spins opposed in none of the Cu4–Cu4 pairs at 5.00 Å, none at 5.53 Å, all at 6.22 Å and all at 6.99 Å", "energy_meV_per_magnetic_atom": 13.4}, {"order": "spins opposed in all of the Cu4–Cu4 pairs at 5.00 Å, all at 5.53 Å, all at 6.22 Å and none at 6.99 Å", "energy_meV_per_magnetic_atom": 19.8}]}, "ground_state": {"method": "r²SCAN", "program": "dft", "energy_above_hull_meV_per_atom": 153}, "notes_on_the_results": {"notes": ["By their coarse meshes of k-points, the list's energies can be several meV off.", "This is the lowest state found from 17 collinear starts. The list's distances and energies, per magnetic atom, are from rougher runs with fewer k-points, on the structure relaxed from parallel spins. With the full k-points, and relaxed only where that promised a gain, the best other state lies 6.0 meV per magnetic atom higher. The list leaves out further states, from +22 up. The atoms that count as magnetic here are 2/7 of the Cu.", "It is a half-metal, with its gap in the minority spin."]}}